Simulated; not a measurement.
{"material": "amorphous SiO₂/largely crystalline HfO₂ with an oxide layer of 75% Mg and 25% Li", "family": "dipole layers between amorphous silica and largely crystalline hafnia", "design": {"dopant": "Mg", "codopant": "Li", "share": 25}, "added_cations_1e14_per_cm2": {"Li": 1.81, "Mg": 5.44}, "method": "Learned potentials made this structure. NEP89 quenched the two films, and PET-MAD relaxed them, and then, with every mass set to 25 u, melted the middle of the stack at 5000 K, held it at 3200 K for 4.5 ps, cooled it to 1400 K in 9 ps and then to 100 K, and relaxed it. r²SCAN at 500 eV (PAW, Γ point, dipole correction) then relaxed it for up to 12 steps, towards 0.12 eV/Å. Atoms tagged 0 stayed where the potentials put them, and those tagged 2 moved as one body. The undoped stacks' and crystalline oxides' values were calculated beforehand in the DFT code, with the same PAW files. A threshold shift is the vacuum step of a blank, which is the same stack with a layer of HfO₂, less this stack's.", "check_against_measurements": "This method missed its check: for six elements, differences between mean shifts were 0.32 V off, where 0.25 was allowed and predicting no change gives 0.44. That supports a large change's direction, and not its size. The other quantities are unchecked. No measured shift was compared for Li.", "limits": "There is no silicon channel, gate metal or fixed charge, and the layer was put at the interface by hand. The potentials have no explicit long-range electrostatics. PET-MAD's energies favour large dipoles more than r²SCAN's do, so it probably exaggerates differences between layers. The slab's free faces can set its gap. The melt's height is fixed by an assumed volume for each oxide, which the added thickness mostly repeats.", "note": "This is one small glass. Its step scatters from glass to glass by 0.6 to 1.2 V, depending on the layer, so only the mean of many is a prediction. A state's shares are as the DFT code divides it among the atoms, and another division would give other shares.", "zero_of_the_shifts": "The blank only adds HfO₂ to HfO₂, which should shift nothing, yet its vacuum step lies 0.26 ± 0.05 V from that of the stack with no layer, for an unknown cause. So the zero of these shifts is unsure by about that much, and those from the blank were mostly more negative than the measured ones.", "threshold_shift_of_all_cells_V": {"mean": -0.521, "standard_error": 0.086, "cells": 126, "mean_from_the_stack_with_no_layer": -0.262}, "r2SCAN": {"vacuum_step_hafnia_less_silica_eV": -1.0, "slab_gap_eV": 4.206, "highest_filled_state_shares": {"O": 0.93, "Si": 0.02, "Hf": 0.03, "Mg": 0.01, "Li": 0.01}, "lowest_empty_state_shares": {"O": 0.4, "Si": 0.0, "Hf": 0.59, "Mg": 0.0, "Li": 0.0}, "threshold_shift_V": -0.418, "largest_force_left_eV_per_angstrom": 0.101, "dopants": {"Li": {"effective_coordination_number": 2.48, "oxygen_bond_angstrom": 1.862, "share_of_its_oxygens_on_Si": 0.8, "share_of_its_oxygens_on_Hf": 0.4}, "Mg": {"effective_coordination_number": 4.63, "oxygen_bond_angstrom": 2.071, "share_of_its_oxygens_on_Si": 0.76, "share_of_its_oxygens_on_Hf": 0.6}}, "Si_O_Si_bridges": 38, "oxygens_on_one_Si": 20, "O_O_bonds": 0}, "structure_from_the_learned_potentials": {"cell_angstrom": [10.5, 10.5, 28.0], "elements": "O O O O O O Si O O O O O Si Si O O Si O O Si O O Si Si O O O Si O Si Si O O O O O Si O O O Si O O Si Si Si O Si Si Si Si Si O O Si Si O O O O O Si O O Si O O O O O O O Hf O Hf Hf O Hf Hf Hf O Hf O O O O O O O Hf Hf O Hf Hf O O O O Hf O O O Hf O O O O Hf O O O O O Hf O O O Hf Hf Hf O Hf O O O Hf Hf O O O O O O O O O O Hf Hf O O O Hf O O Mg O Li Mg Mg O Mg Mg O Li O O Mg O", "tags": "110111010000111101000011111101010110011010100010111110011111100110000001211121212222122121212111212211212112111221112111122221221122122221211122111111111111111", "positions_angstrom": [[5.073, 3.416, 13.314], [3.197, 8.537, 12.316], [5.738, 10.232, 6.275], [0.999, 5.204, 13.433], [3.501, 6.29, 13.703], [7.043, 0.397, 10.717], [6.43, 6.566, 7.504], [10.404, 7.119, 11.868], [1.25, 0.537, 7.388], [0.655, 1.933, 5.268], [3.642, 8.702, 6.713], [6.142, 5.999, 9.025], [4.424, 3.545, 14.803], [5.236, 7.054, 10.019], [10.036, 1.329, 9.11], [7.516, 2.323, 13.833], [0.728, 7.141, 7.904], [2.262, 1.919, 9.407], [9.621, 7.134, 5.358], [8.644, 1.46, 8.243], [10.139, 5.967, 7.662], [3.02, 0.403, 5.595], [4.257, 7.326, 12.732], [0.831, 0.698, 14.058], [9.492, 7.518, 14.504], [8.097, 9.177, 12.862], [9.195, 8.591, 10.117], [2.267, 5.448, 14.329], [0.461, 9.756, 5.163], [8.986, 9.055, 14.195], [0.999, 1.764, 8.425], [4.586, 6.44, 11.383], [2.16, 6.698, 7.252], [0.995, 7.348, 9.468], [4.684, 2.026, 15.362], [4.944, 6.432, 6.789], [1.363, 0.512, 5.772], [9.292, 3.837, 12.268], [10.482, 9.807, 14.248], [7.773, 0.113, 8.017], [3.677, 1.089, 9.529], [8.379, 9.39, 5.846], [4.973, 1.989, 9.828], [7.14, 9.61, 6.903], [4.124, 10.233, 6.653], [3.674, 7.267, 7.424], [5.406, 0.825, 12.923], [10.28, 2.947, 6.253], [0.122, 8.087, 10.618], [3.781, 8.912, 16.171], [2.397, 9.785, 11.72], [9.079, 3.016, 13.61], [7.598, 2.399, 9.074], [0.056, 8.493, 7.309], [9.87, 8.713, 5.856], [6.131, 2.266, 12.883], [2.062, 0.398, 12.931], [0.991, 9.426, 11.053], [5.395, 4.566, 15.578], [3.456, 5.065, 17.544], [6.677, 2.854, 11.459], [9.252, 5.818, 6.306], [8.962, 2.128, 6.791], [6.161, 8.25, 10.577], [6.559, 1.811, 10.198], [9.746, 4.379, 5.662], [3.961, 7.389, 9.019], [6.796, 8.162, 7.567], [7.65, 5.815, 6.711], [4.055, 0.388, 8.146], [0.745, 3.134, 7.568], [3.432, 0.02, 10.713], [5.175, 6.646, 21.307], [8.737, 4.179, 19.095], [5.037, 0.902, 17.139], [8.785, 5.618, 17.598], [5.174, 2.762, 22.78], [6.972, 8.234, 18.692], [3.424, 4.058, 22.41], [9.575, 5.825, 13.144], [1.675, 2.762, 22.783], [6.926, 9.309, 22.408], [10.425, 0.279, 21.022], [6.925, 2.808, 20.826], [3.481, 9.936, 17.464], [5.177, 8.014, 22.778], [5.174, 10.454, 22.832], [3.289, 2.024, 17.437], [3.423, 2.807, 20.826], [1.506, 5.58, 17.585], [3.425, 9.308, 22.408], [8.15, 9.646, 15.51], [6.922, 4.058, 22.41], [10.36, 2.882, 18.703], [6.437, 9.951, 17.778], [10.18, 1.442, 17.118], [3.425, 0.28, 21.019], [7.001, 1.911, 16.937], [8.673, 6.644, 21.308], [10.428, 8.059, 20.822], [0.764, 9.362, 17.35], [8.556, 1.603, 19.11], [10.425, 9.306, 22.409], [1.384, 1.413, 19.145], [3.426, 5.531, 21.021], [10.303, 6.956, 17.14], [5.263, 1.73, 19.067], [1.674, 6.644, 21.306], [8.899, 4.187, 14.754], [4.934, 9.933, 15.496], [7.882, 6.076, 12.205], [8.675, 8.013, 22.779], [8.674, 10.455, 22.837], [7.002, 3.085, 18.763], [5.36, 4.297, 18.899], [2.533, 8.873, 15.216], [10.426, 2.806, 20.828], [8.418, 0.374, 17.296], [10.451, 8.198, 18.725], [3.552, 3.383, 18.836], [8.785, 9.401, 18.593], [5.176, 1.395, 21.308], [3.426, 8.057, 20.824], [1.674, 5.204, 22.834], [5.174, 5.204, 22.835], [5.359, 5.793, 17.354], [1.675, 1.394, 21.31], [8.676, 2.763, 22.783], [7.184, 7.102, 16.973], [7.157, 4.541, 17.208], [8.671, 5.204, 22.836], [6.923, 5.53, 21.021], [1.505, 6.877, 19.118], [6.928, 8.059, 20.823], [1.674, 8.012, 22.777], [6.927, 0.282, 21.02], [1.676, 10.454, 22.836], [1.679, 0.629, 17.302], [10.424, 4.058, 22.412], [4.638, 7.563, 16.427], [5.461, 6.948, 19.068], [8.678, 6.913, 19.174], [8.677, 1.396, 21.311], [10.422, 5.53, 21.022], [1.795, 6.244, 15.678], [7.159, 3.517, 15.53], [1.805, 1.06, 15.289], [7.714, 4.475, 11.345], [3.835, 0.548, 14.195], [6.217, 9.68, 12.084], [2.889, 3.99, 14.778], [0.79, 8.026, 15.547], [7.931, 7.743, 11.321], [10.201, 1.828, 13.767], [8.805, 10.321, 10.451], [1.619, 4.01, 18.962], [5.502, 8.104, 13.426], [6.307, 8.399, 15.302], [10.379, 4.374, 17.218]]}, "structure_after_r2SCAN": {"cell_angstrom": [10.5, 10.5, 28.0], "elements": "O O O O O O Si O O O O O Si Si O O Si O O Si O O Si Si O O O Si O Si Si O O O O O Si O O O Si O O Si Si Si O Si Si Si Si Si O O Si Si O O O O O Si O O Si O O O O O O O Hf O Hf Hf O Hf Hf Hf O Hf O O O O O O O Hf Hf O Hf Hf O O O O Hf O O O Hf O O O O Hf O O O O O Hf O O O Hf Hf Hf O Hf O O O Hf Hf O O O O O O O O O O Hf Hf O O O Hf O O Mg O Li Mg Mg O Mg Mg O Li O O Mg O", "tags": "110111010000111101000011111101010110011010100010111110011111100110000001211121212222122121212111212211212112111221112111122221221122122221211122111111111111111", "positions_angstrom": [[5.095, 3.307, 13.375], [3.213, 8.499, 12.33], [5.738, 10.232, 6.275], [0.996, 5.07, 13.437], [3.449, 6.212, 13.705], [7.048, 0.324, 10.737], [6.43, 6.566, 7.504], [10.464, 7.048, 11.898], [1.25, 0.537, 7.388], [0.655, 1.933, 5.268], [3.642, 8.702, 6.713], [6.142, 5.999, 9.025], [4.414, 3.418, 14.851], [5.219, 7.021, 10.025], [10.036, 1.331, 9.108], [7.53, 2.201, 13.882], [0.728, 7.141, 7.904], [2.267, 1.907, 9.402], [9.621, 7.134, 5.358], [8.644, 1.46, 8.243], [10.139, 5.967, 7.662], [3.02, 0.403, 5.595], [4.228, 7.246, 12.748], [0.816, 0.584, 14.115], [9.466, 7.396, 14.523], [8.082, 9.07, 12.894], [9.203, 8.51, 10.142], [2.252, 5.33, 14.351], [0.461, 9.756, 5.163], [8.962, 8.94, 14.228], [0.999, 1.764, 8.425], [4.551, 6.391, 11.376], [2.16, 6.698, 7.252], [1.0, 7.325, 9.469], [4.646, 1.897, 15.418], [4.944, 6.432, 6.789], [1.363, 0.512, 5.772], [9.302, 3.721, 12.32], [10.449, 9.702, 14.276], [7.773, 0.113, 8.017], [3.669, 1.064, 9.542], [8.379, 9.39, 5.846], [4.979, 1.935, 9.873], [7.14, 9.61, 6.903], [4.124, 10.233, 6.653], [3.674, 7.267, 7.424], [5.408, 0.726, 12.968], [10.28, 2.947, 6.253], [0.134, 8.027, 10.647], [3.739, 8.755, 16.222], [2.39, 9.736, 11.738], [9.084, 2.923, 13.671], [7.593, 2.368, 9.109], [0.056, 8.493, 7.309], [9.87, 8.713, 5.856], [6.147, 2.159, 12.931], [2.042, 0.311, 12.977], [0.982, 9.38, 11.079], [5.368, 4.437, 15.644], [3.405, 4.884, 17.604], [6.694, 2.759, 11.514], [9.252, 5.818, 6.306], [8.962, 2.128, 6.791], [6.151, 8.2, 10.602], [6.566, 1.746, 10.232], [9.746, 4.379, 5.662], [3.961, 7.389, 9.019], [6.796, 8.162, 7.567], [7.65, 5.815, 6.711], [4.055, 0.388, 8.146], [0.745, 3.134, 7.568], [3.4, -0.009, 10.722], [5.12, 6.478, 21.377], [8.688, 4.012, 19.173], [5.001, 0.745, 17.198], [8.737, 5.446, 17.677], [5.119, 2.594, 22.85], [6.93, 8.07, 18.761], [3.369, 3.89, 22.48], [9.595, 5.737, 13.14], [1.62, 2.594, 22.853], [6.871, 9.141, 22.478], [10.37, 0.111, 21.092], [6.87, 2.64, 20.896], [3.446, 9.772, 17.518], [5.122, 7.846, 22.848], [5.119, 10.286, 22.902], [3.253, 1.85, 17.504], [3.368, 2.639, 20.895], [1.458, 5.404, 17.642], [3.37, 9.14, 22.478], [8.131, 9.5, 15.558], [6.867, 3.89, 22.48], [10.313, 2.714, 18.771], [6.398, 9.787, 17.841], [10.137, 1.27, 17.19], [3.37, 0.112, 21.088], [6.962, 1.752, 16.996], [8.618, 6.476, 21.378], [10.373, 7.89, 20.892], [0.754, 9.183, 17.44], [8.504, 1.431, 19.18], [10.37, 9.138, 22.479], [1.344, 1.246, 19.214], [3.371, 5.362, 21.091], [10.252, 6.791, 17.196], [5.22, 1.561, 19.134], [1.619, 6.476, 21.376], [8.878, 4.09, 14.808], [4.886, 9.784, 15.542], [7.938, 5.972, 12.148], [8.62, 7.845, 22.849], [8.619, 10.287, 22.907], [6.947, 2.918, 18.838], [5.304, 4.127, 18.971], [2.483, 8.701, 15.275], [10.371, 2.638, 20.898], [8.371, 0.209, 17.374], [10.405, 8.018, 18.789], [3.495, 3.209, 18.906], [8.744, 9.223, 18.637], [5.121, 1.227, 21.378], [3.371, 7.889, 20.893], [1.619, 5.036, 22.903], [5.119, 5.036, 22.905], [5.304, 5.631, 17.44], [1.62, 1.226, 21.38], [8.621, 2.595, 22.853], [7.142, 6.946, 17.051], [7.11, 4.372, 17.293], [8.616, 5.036, 22.906], [6.868, 5.362, 21.09], [1.439, 6.684, 19.184], [6.873, 7.891, 20.892], [1.619, 7.844, 22.847], [6.872, 0.114, 21.09], [1.621, 10.285, 22.906], [1.643, 0.462, 17.366], [10.369, 3.89, 22.482], [4.607, 7.411, 16.488], [5.411, 6.786, 19.138], [8.632, 6.746, 19.25], [8.622, 1.227, 21.381], [10.367, 5.362, 21.092], [1.748, 6.065, 15.726], [7.142, 3.371, 15.606], [1.783, 0.899, 15.359], [7.781, 4.344, 11.333], [3.836, 0.424, 14.239], [6.214, 9.595, 12.119], [2.884, 3.872, 14.778], [0.744, 7.865, 15.629], [7.923, 7.663, 11.318], [10.216, 1.744, 13.836], [8.804, 10.242, 10.47], [1.566, 3.846, 19.029], [5.485, 7.99, 13.454], [6.271, 8.25, 15.355], [10.325, 4.194, 17.289]]}, "run_times": ["melt and quench of 2 cells with the learned potential PET-MAD, 64 runs (159 atoms): 2,486 to 4,878 s each on 4 vCPUs (AMD EPYC, Intel Xeon).", "r²SCAN relaxation, 127 runs (159 atoms): 87 to 1,360 s each on 16 vCPUs (AMD EPYC, Intel Xeon).", "HSE06 single point, 4 runs (159 atoms): 569 to 758 s each on 16 vCPUs (Intel Xeon)."]}